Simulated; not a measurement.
{"formula": "ZrNb2B4", "space_group": "Immm", "property": "relaxed structure and formation energy", "method": {"name": "r²SCAN", "program": "dft", "known_error": "On alloys and other crystals with few anions or none in our tests, it missed measured formation enthalpies by 0.05 eV per atom and volumes by 1.5% on average. Its competing phases and elements may have used any of our builds. Put on one zero, their energies agreed within 0.13 meV per atom in nine of ten, but about one magnetic run in fifty ended in another state."}, "notes": ["A learned potential took the relaxation's first steps, and DFT finished it. No distortion of lower symmetry was looked for, except any that an order of spins or orbitals brings, so the crystal may be unstable against one.", "The hull is built from a list of measured and predicted phases of these elements, in the same method. Most of those were relaxed by a learned potential and then loosely by DFT, which in a few left the potential's cell as it was.", "In our tests the cohesive energies of 22 transition metals missed by 0.4 eV per atom on average, and a compound carries its elements' errors in proportion.", "The states at the Fermi level are averaged over about 0.1 eV.", "A label such as B1 counts that element's sites, in the structure's order.", "The formation energy is relative to ω-Zr (lower in r²SCAN than its usual form), bcc Nb and α-rhombohedral B.", "Our list of phases has no other structure of this formula, so none was compared."], "values": {"formation_energy_eV_per_atom": -0.918, "energy_above_hull_meV_per_atom": 24, "cohesive_energy_eV_per_atom": 7.11, "band_gap_eV": 0.0, "states_at_fermi_level_per_eV_per_atom": 0.15, "unenhanced_sommerfeld_coefficient_mJ_per_K2_per_mol_of_atoms": 0.34, "density_g_per_cm3": 6.96, "volume_Å3_per_atom": 10.92, "magnetic_order": "none", "dimensions_of_bonding": 3, "is_polar": false, "nearest_neighbours_Å": {"B–B": 1.86, "Nb–B": 2.41, "Zr–B": 2.5}, "neighbours": {"Zr": "12 B (8 at 2.50 and 4 at 2.55 Å), 4 Nb at 3.09 Å and 4 Zr (2 at 3.17 and 2 at 3.38 Å)", "Nb": "7 B (2 at 2.41, 4 at 2.44 and 1 at 2.56 Å), 8 Nb (4 at 2.95, 2 at 3.17 and 2 at 3.38 Å) and 2 Zr at 3.09 Å", "B1": "3 B (2 at 1.86 and 1 at 1.87 Å), 2 Nb at 2.41 Å and 4 Zr at 2.50 Å", "B2": "2 B at 1.86 Å (117° apart), 5 Nb (4 at 2.44 and 1 at 2.56 Å) and 2 Zr at 2.55 Å"}, "lowest_mixture_of_other_formulas": [{"formula": "NbB", "space_group": "Cmcm", "share_of_atoms": 0.571, "formation_energy_eV_per_atom": -0.851, "structure_is_from": "the Materials Project"}, {"formula": "ZrB2", "space_group": "P6/mmm", "share_of_atoms": 0.429, "formation_energy_eV_per_atom": -1.063, "structure_is_from": "the Materials Project"}], "energy_above_that_mixture_meV_per_atom": 24}, "structure": {"cell": {"a": 3.174, "b": 3.385, "c": 14.23}, "sites": [["Zr", "2a", 0, 0, 0], ["Nb", "4j", 0.5, 0, 0.1862], ["B", "4i", 0, 0, 0.4343], ["B", "4j", 0.5, 0, 0.366]], "relaxed_in": "r²SCAN", "before_relaxation": {"source": "a calculated one, made by putting other elements into a structure from the Materials Project or the Crystallography Open Database and relaxing it with the learned potential PET-OMat", "space_group": "Immm", "cell": {"a": 3.181, "b": 3.4, "c": 14.257}, "sites": [["Zr", "2a", 0, 0, 0], ["Nb", "4j", 0.5, 0, 0.1858], ["B", "4i", 0, 0, 0.4344], ["B", "4j", 0.5, 0, 0.3666]]}}, "notes_on_the_results": {"notes": ["The relaxed crystal is itself among the listed phases, one from Alexandria.", "No lower state came from starting with parallel spins.", "Its electrons could fill whole bands, but these overlap the next by at least 1.61 eV."]}, "run_times": {"relaxation_and_ground_state": ["The learned potential PET-MAD, first guess at the structure, which DFT may not use (7 atoms): 14 s on 4 vCPUs (AMD EPYC).", "r²SCAN single point, 5 runs (7 atoms): from 6 s (147 k-points, spin-polarised) to 14 s (1,296 k-points) on 4 vCPUs (AMD EPYC), summing to 48 s.", "r²SCAN relaxation, 2 runs (7 atoms): 6 s (512 k-points, 6 steps) and 7 s (1,296 k-points, 4 steps) on 16 vCPUs (AMD EPYC).", "r²SCAN single point with band energies (7 atoms, 576 k-points, bands at 512 k-points): 8 s on 16 vCPUs (AMD EPYC).", "Together these used 9.7 vCPU-minutes."]}}